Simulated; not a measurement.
{"formula": "YPtAuGa2", "space_group": "P4/nmm", "property": "optical response and colour of a metal", "method": {"name": "r²SCAN", "program": "dft", "known_error": "In our tests on 21 metals, its reflectance near 633 nm missed the measured one by 4 percentage points in the median, but by 19 to 28 in copper, TiN and AuAl₂, and in an earlier test by 38 in VN."}, "notes": ["The spectrum is that of independent particles, without local fields or spin–orbit coupling. The free electrons' damping isn't calculated, but taken as 0.1 eV. The transitions between bands are smeared by 0.1 eV, and their lifetimes, which would smooth peaks and dips, are left out.", "A reflectance is a flat surface's at normal incidence, and the colour is that of its mirror reflection in daylight. They and ε are means over polarisations. The film is free-standing and has that mean ε, and the sunlight is AM1.5G. The sphere is far smaller than the wavelength, and a value for a range is a mean over photon energy.", "r²SCAN puts the filled d bands of Au too high, so any transitions from them begin too low, in a true metal by some tenths of an eV.", "The lowest plasmon is taken as the first energy at which ε₁ rises through zero with an ε₂ under 2, or under 5 if that zero is sharp. The strongest peak of energy loss can lie far higher. Over 8 eV ε₁ often grazes zero, so the plasmon can be many eV wide, and another zero could have counted. Its energy hasn't been tested against measurement."], "values": {"unscreened_plasma_energy_of_free_electrons_eV": 5.15, "least_unscreened_plasma_energy_over_polarisations_eV": 3.26, "polarisation_of_plasmon_and_onset": "across c", "lowest_plasmon_eV": 14.0, "interband_onset_eV": null, "reflectance_percent": {"450 nm": 45, "550 nm": 56, "633 nm": 64, "650 nm": 66}, "permittivity_at_633_nm": {"ε1": -9.1, "ε2": 12}, "interband_ε2": {"0.5 eV": 88, "0.75 eV": 49, "1 eV": 36, "1.25 eV": 26, "1.5 eV": 19, "2 eV": 11, "3 eV": 8.3, "5 eV": 7.3}, "plasmonic_quality_−ε1/ε2_at_633_nm": 0.77, "colour_CIELAB": {"L*": 80, "a*": 2, "b*": 11, "C*": 11}, "sunlight_absorbed_by_an_opaque_piece_percent": 35, "daylight_through_a_10_nm_film_percent": 37, "width_of_hyperbolic_range_eV": 0.0, "absorption_of_a_small_sphere_in_water_um2_per_um3": {"400 to 700 nm": 25, "700 to 1350 nm": 4.8}, "mean_interband_ε2_from_800_to_2500_nm": 40}, "structure": {"origin_choice": 2, "cell": {"a": 4.26, "c": 10.482}, "sites": [["Y", "2c", 0.25, 0.25, 0.2614], ["Pt", "2c", 0.25, 0.25, 0.6293], ["Au", "2a", 0.75, 0.25, 0], ["Ga", "2b", 0.75, 0.25, 0.5], ["Ga", "2c", 0.25, 0.25, 0.8591]], "relaxed_in": "r²SCAN", "starting_structure": "a calculated one from the Open Quantum Materials Database"}, "ground_state": {"method": "r²SCAN", "program": "dft", "energy_above_hull_meV_per_atom": 11, "magnetic_order": "none"}, "notes_on_the_results": {"notes": ["The free electrons' plasma energy is 5.15 eV (5.9 across c and 3.3 along c). The plasmon is given for light polarised across c, where the crystal conducts best. That polarisation's ε₁ first rises through zero at 3.23 eV, but with an ε₂ of 7.0 that is too damped to count as a plasmon. The lowest zero that is sharp, or has little loss, is the plasmon at 14.00 eV.", "Up to 8 eV, the mean ε₂ of the transitions between bands has a local peak of 11 at 4.2 eV. For light polarised across c, the ε₂ of the transitions between bands is already over 1 at 0.3 eV, the lowest energy that is looked at, so no onset is given. A clear window, in which it stays under 1 just above the plasmon, is looked for only where the plasmon lies under 5 eV.", "At 633 nm, by axis, ε is −6.9 + 10i across c and −13 + 14i along c. Depending on the polarisation, it reflects 60% across c and 71% along c, a contrast of 11 points.", "The absorption of a small sphere of it in water has no strong, clear peak between 0.5 and 5 eV, but rises to 69 μm² per μm³ by 5 eV. The sphere's plasmon needs ε₁ near −3.5 and a small ε₂.", "From 2.76 eV to 3.22 eV, ε₁ is negative for one polarisation and positive for another, and that is the widest of several such stretches. But to count as hyperbolic it has to be larger in size than ε₂ in both, and no such range is 0.05 eV wide. Within that stretch it comes nearest at 2.88 eV, where ε is −2.0 + 8.1i across c and 0.82 + 9.0i along c."]}, "run_times": {"this_property": ["r²SCAN single point with independent-particle optics (10 atoms, 294 k-points, 147-point k-mesh for the optics, 154 bands, k·p interpolation between the k-points): 65 s on 4 vCPUs (AMD EPYC)."]}}